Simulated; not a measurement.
{"formula": "Ba(BF4)(PF6)", "space_group": "P-62m", "property": "surface energy and band edges", "of": {"face": "(0 0 0 1)", "terminations": ["3 F, with Ba2B3F6 at 1.14 Å beneath it as cut", "6 F, with BaF6P3 at 1.15 Å beneath it as cut"]}, "method": {"name": "r²SCAN on a slab", "program": "dft"}, "notes": ["The cut breaks 9.6 Ba–F (2.64 to 2.76 Å) bonds per nm², for the two new faces together.", "The slab's two sides differ, so its energy and stress are their means, and any pair of numbers is in the order of the terminations.", "The slab is bare and stoichiometric. A learned potential (PET-OMat) chose its cut.", "The remaining notes are on the crystal's structure and ground state.", "The gap of a halide in r²SCAN is typically 25 to 35% too narrow, by our tests."], "caution": "Some of these results are doubtful; see the notes after them.", "structure": {"cell": {"a": 10.407, "c": 6.171}, "sites": [["Ba", "1a", 0, 0, 0], ["Ba", "2d", "1/3", "2/3", 0.5], ["B", "3g", 0.2486, 0, 0.5], ["P", "3f", 0.5623, 0, 0], ["F", "3f", 0.4098, 0, 0], ["F", "3f", 0.7174, 0, 0], ["F", "6i", 0.1717, 0, 0.3148], ["F", "6k", 0.1264, 0.39, 0.5], ["F", "12l", 0.1276, 0.6276, 0.1861]], "relaxed_in": "r²SCAN", "starting_structure": "a calculated one from the Materials Project", "slab": {"atoms": 117, "thickness_A": 18.5, "surface_cell": {"a": 10.41, "b": 10.41, "gamma": 120.0}}}, "values": {"mean_surface_energy_J_per_m2": null, "ionisation_energy_eV": null, "electron_affinity_eV": null}, "ground_state": {"method": "r²SCAN", "program": "dft", "energy_above_hull_meV_per_atom": 0, "magnetic_order": "none"}, "notes_on_the_results": {"notes": ["As cut, the slab has an electric field inside, from a polar cut or from charge that passes between its sides, and it wasn't relaxed. Another termination of this face needn't have one. Such a field tilts a slab's levels, and makes its energy depend on its thickness. So its figures are unreliable, and none is given as a value."], "on_the_method": {"known_error": "None applies, since it gives no value."}}, "run_times": {"this_property": ["The learned potential PET-OMat, first guess at the structure, which DFT may not use (39 atoms): 18 s on 4 vCPUs (Intel Xeon).", "The learned potential PET-OMat, screening and relaxations of candidate slabs, 5 runs: from 4.3 min (at most 128 atoms, 1 face) to 16 min (at most 200 atoms, 4 faces) on 16 vCPUs (AMD EPYC), summing to 45 min.", "r²SCAN single point, 10 runs: from 40 s (39 atoms, 396 k-points) to 2.0 min (117 atoms, 36 k-points, cell with vacuum) on 16 vCPUs (AMD EPYC), summing to 11 min.", "r²SCAN single point, 5 runs: from 26 s (39 atoms, 16 k-points) to 77 s (39 atoms, 40 k-points) on 4 vCPUs (AMD EPYC), summing to 4.1 min.", "r²SCAN relaxation in a fixed cell, 4 runs (cell with vacuum): from 58 s (78 atoms, 6 k-points, 10 steps) to 2.9 min (117 atoms, 6 k-points, 14 steps) on 16 vCPUs (AMD EPYC), summing to 7.1 min.", "r²SCAN single point with band energies, 2 runs (117 atoms, 8 k-points, cell with vacuum): 2.3 min (bands at 10 k-points) and 2.4 min (bands at 14 k-points) on 16 vCPUs (AMD EPYC).", "r²SCAN single point with band energies, 2 runs (39 atoms, bands at 1 k-point): 21 s (12 k-points) and 26 s (16 k-points) on 4 vCPUs (AMD EPYC).", "HSE06 single point with band energies (39 atoms, 12 k-points, bands at 3 k-points): 68 s on 16 vCPUs (AMD EPYC).", "HSE06 single point (78 atoms, 2 k-points, cell with vacuum): 68 s on 16 vCPUs (AMD EPYC).", "Together these used 19 vCPU-hours.", "These runs were for 4 cuts of its faces together."]}}